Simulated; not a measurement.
{"formula": "CeIn3", "space_group": "Pm-3m", "property": "a calculation that gave no result", "of": {"calculation": "magnetocrystalline anisotropy", "settings": {"functional": "r2SCAN", "self-consistent": false}}, "method": {"name": "magnetocrystalline anisotropy, for the crystal as relaxed in r²SCAN", "program": "dft"}, "notes": ["The remaining notes are on the crystal's structure and ground state.", "r²SCAN leaves the 4f electron of trivalent Ce at the Fermi level, which can make an insulator a metal. A partly filled 4f shell has several states in r²SCAN, and a calculation can end in one that is up to 0.1 eV per atom above the lowest.", "r²SCAN can give a metal moments that are too large, or that the real one lacks, and can choose the wrong order."], "caution": "The crystal's structure or ground state is in some doubt; see the notes after the results.", "structure": {"cell": {"a": 4.697}, "sites": [["Ce", "1a", 0, 0, 0], ["In", "3c", 0, 0.5, 0.5]], "relaxed_in": "r²SCAN", "starting_structure": "a measured one from the Crystallography Open Database"}, "ground_state": {"method": "r²SCAN", "program": "dft", "energy_above_hull_meV_per_atom": 0, "magnetic_order": "antiferromagnetic"}, "notes_on_the_results": {"notes": ["The anisotropy is not settled, since the spins' response to spin–orbit coupling could not be solved.", "The remaining notes are on the crystal's structure and ground state.", "Learned potentials relaxed some other structures of this formula and put them higher, and DFT didn't calculate them, so one may still be lower.", "In its magnetic order, a distortion strains the crystal by up to 0.3%, which is averaged out in the structure that is given."]}, "run_times": {"this_calculation": ["r²SCAN single point with force-theorem magnetic anisotropy, stopped by an error (8 atoms, 250 k-points, spin-polarised): 29 s on 16 vCPUs (AMD EPYC)."]}}